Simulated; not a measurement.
{"formula": "Bi2GeO5", "space_group": "Cmc2_1", "property": "point defect", "of": {"defect": "interstitial H"}, "method": {"name": "r²SCAN supercell at one k-point, searched from several starting structures in PBEsol, corrected for its size, and set against HSE06's band edges, with the energies of the states that are stable or nearly so from a larger supercell of 144 atoms", "program": "VASP 6.6.1, with our DFT code for the band edges and the permittivity, and pydefect 0.10.1 for the correction", "known_error": "Hydrogen's levels were 0.07 eV from measured ones on average in eight semiconductors, though in wide gaps it came out deep where a shallow state is also seen; formation energies were 0.5 eV off for Schottky and Frenkel pairs, nearly all in halides, and a like calculation of neutral oxygen vacancies was 0.8 eV off; those tests had no larger supercell."}, "notes": ["Charges from +1 to −1 were calculated, in a supercell of 64 atoms whose images lie 9.9 Å apart. There, at one mean-value k-point, away from Γ, VASP relaxed 25 defect structures with PBEsol, and then, with r²SCAN, the best at each charge that the defect held. A relaxation stops, often at its first step in the second functional, once it is predicted to gain under 4 meV more in the first or 8 meV in the second, and that gain is counted. One that runs out of steps may have up to 50 meV left. The size correction (after Kumagai and Oba) uses a static permittivity of 21 to 41 by axis.", "Only its likeliest places were calculated, so a lower one may have been missed. Only the nearest neighbours are listed, so longer bonds may be left out. In such a compound of Bi, HSE06's gap may be too wide as well as too narrow, and the levels' depths err with it. The edges' error also passes into the formation energies of charged states, and of those with a shallow or localised carrier.", "The remaining notes are on the crystal's structure and ground state.", "With spin–orbit coupling a gap in r²SCAN is usually too narrow, so it needn't be nearer the real one than the gap without."], "caution": "The crystal's structure or ground state is in some doubt; see the notes after the results.", "structure": {"cell": {"a": 15.722, "b": 5.519, "c": 5.401}, "sites": [["Bi", "8b", 0.1684, 0.2193, 0], ["Ge", "4a", 0, 0.3138, 0.4578], ["O", "4a", 0, 0.4163, 0.7719], ["O", "8b", 0.0959, 0.1682, 0.4065], ["O", "8b", 0.2481, 0.0146, 0.7236]], "relaxed_in": "r²SCAN", "starting_structure": "a calculated one from the Materials Project"}, "values": {"host_band_gap_eV": 3.76, "stable_charges": [1, -1], "transition_levels": [{"charges": "+1/-1", "above_valence_band_eV": 3.03, "below_conduction_band_eV": 0.73}], "formation_energy_with_fermi_level_at_valence_band_top_eV": {"+1": -1.54, "-1": 4.52}, "formation_energy_with_fermi_level_in_mid_gap_eV": 0.34, "growth_for_these_energies": {"favours_the_defect": "most", "chemical_potentials_from_elements_at_0_K_eV": {"H": -0.71}, "in_equilibrium_with": ["H₂ gas at 1000 K and 1 bar"]}}, "ground_state": {"method": "r²SCAN", "program": "our DFT code", "energy_above_hull_meV_per_atom": 9, "magnetic_order": "none"}, "notes_on_the_results": {"notes": ["Aligned by the mean electrostatic potential, HSE06's valence-band top lies 0.54 eV below r²SCAN's, and its conduction-band bottom 0.26 eV above r²SCAN's, whose gap is 2.97 eV with the supercell's settings. These values leave out spin–orbit coupling, which narrows the ground state's gap by 0.27 eV. Unless it is said below, a deep level stays put while those edges move, so its depth changes by that edge's shift.", "With r²SCAN, VASP also relaxed the states that are stable or nearly so in a larger supercell, of 144 atoms whose images lie 12.6 Å apart, and corrected them likewise. That changed their energies by +0.06 eV at +1, −0.01 eV at 0, +0.04 eV at 0 with the electron trapped and −0.01 eV at −1. The results include those changes, while the structures, the relaxation that follows a capture and any other state's energy are the first cell's. Counting from the valence-band top, the first cell alone gave (+1/−1) at 3.07 eV.", "The level (+1/−1) takes more than one electron at once (negative U), and there the charge 0 lies 0.44 eV higher with its electron self-trapped (and its self-interaction taken out).", "At a charge of +1, it has 1 O at 0.99 Å, and one O atom has moved 0.7 Å towards it. At a charge of −1, it has 1 Ge at 1.60 Å.", "The following capture's numbers are only for information, and aren't settled, since one of its two states is never stable. At a charge of 0 the defect can capture a hole from the valence-band top, which frees 3.47 eV. The atoms then move, by 4.6 amu^½ Å in mass-weighted distance, and give 1.46 eV to phonons, so the emission peaks at 2.02 eV. Of that relaxation, 0.28 eV is the correction for the cell's size, mostly for the ions' polarisation beyond it. The motion and its forces are only those within the cell. By the forces that set off that motion, the phonons' mean energy is 52 meV, and so the Huang–Rhys factor is 28. That makes the band 0.65 eV wide at half its height in the cold, and 0.74 eV at 300 K. The two states' parabolas cross 0.70 eV up, which is the classical barrier to capture without light. Any error in HSE06's gap passes into these energies. This capture is at the level (+1/0), 3.47 eV above the valence-band top and 0.29 eV below the conduction-band bottom. That isn't among the levels above, since the state at a charge of 0 misses being stable by 0.44 eV where it comes nearest. In that state the electron traps itself. 25% of its orbital is on one Ge, with 36% in all on three O and 8% on one Bi nearby. The Ge's 4 bonds to O, of 1.73 to 1.80 Å, lengthen by between 0.08 and 0.12 Å. At one O, the angle between its two bonds closes from 137° to 121°.", "With the Fermi level at the valence-band top, the formation energy is 1.93 eV at a charge of 0. By these runs that charge is never stable.", "H₂ is taken as no richer than at 1000 K and 1 bar, and all else is at 0 K. Steam and hydrogen's other gaseous compounds are counted only as solids at 0 K, so in a crystal that hydrogen reduces easily the true formation energy is higher. With the Fermi level less than 1.54 eV above the valence-band top its energy is below zero, so it would form until it had pushed the Fermi level back.", "The remaining notes are on the crystal's structure and ground state.", "Learned potentials relaxed some other structures of this formula and put them higher, and DFT didn't calculate them, so one may still be lower.", "Without spin–orbit coupling, a wide gap in r²SCAN of an oxide of Bi is typically within about 10% of the measured edge of absorption."]}, "run_times": {"this_property": ["Our DFT code, r²SCAN single point (16 atoms, 36 k-points): 23 s on 4 vCPUs (Intel Xeon).", "Our DFT code, HSE06 single point with band energies (16 atoms, 24 k-points, bands at 2 k-points): 41 s on 16 vCPUs (AMD EPYC).", "Our DFT code, r²SCAN single point with band energies (16 atoms, 100 k-points, bands at 4 k-points): 21 s on 4 vCPUs (AMD EPYC).", "Our DFT code, r²SCAN DFPT Γ-point phonons, permittivity and Born charges with their ground state (16 atoms, 36 k-points, further k-points of its own for the field's response): 37 s on 16 vCPUs (AMD EPYC).", "Our DFT code, r²SCAN DFPT Γ-point phonons with their ground state (16 atoms, 200 k-points): 93 s on 16 vCPUs (AMD EPYC).", "pydefect, finite-size charge corrections, 34 runs: 2 to 6 s each on 4 vCPUs, summing to 82 s.", "Its runs, timed or not, include those on the perfect crystal, and any on an element, but not those behind its hull of competing phases."]}}